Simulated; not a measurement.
{"series": "Ti(cyclo[CCHCHCHCH])(CH3)2(Cp)* → Ti(CH3)2(Cp)* + cyclo[CCHCHCHCH]* (Cp is cyclopentadienyl, C5H5), on the clean faces of conductors", "what_changes": "the face", "about": "These values are gathered from the members' own records, and the series may have further members that aren't given here. A pair of members is compared in the methods that have both. The methods disagree on it if two put it in opposite orders, each by more than any stated margin, and it's otherwise too close to tell if one is within that margin. Signs are counted likewise. A percentage is null where the mean size is within the margin. Agreement between methods doesn't show that they're right.", "quantities": [{"quantity": "the reaction's energy, in eV", "methods_and_checks": ["Plane-wave PAW DFT. rev-vdW-DF2 made the structures and vibrations, from starts that learned potentials proposed, and r²SCAN+rVV10, optB88-vdW and RPBE are single points on those structures. optB88-vdW is close kin to rev-vdW-DF2, so their agreement shows little, and RPBE has no dispersion, so it binds large fragments too weakly. A star marks what is adsorbed. Each fragment is alone in its cell on a clean face, where a film that grows is crowded and rough. Energies are electronic, with no zero-point energy unless they say so. Against 9 binding energies of H, O and small molecules on Ru, Rh and Ir, derived from measurements, the mean absolute error was 0.33 eV (29% of the mean size) in rev-vdW-DF2, 0.49 (43%) in r²SCAN+rVV10, 0.33 (29%) in optB88-vdW and 0.29 (25%) in RPBE. In rev-vdW-DF2, all of them were too strong. RPBE's error is mostly that of NH₃ and two alkanes, which it binds too weakly or not at all. In rev-vdW-DF2, 7 differences between them of over 0.2 eV (0.61 on average) were 25% off, and 100% had the right sign. So rev-vdW-DF2 missed our pass mark (0.2 eV and 25%, with differences under 50% off and 85% right in sign). Trends between faces are barely tested. No measured case had a halogen, a precursor or a large ligand, or was on Mo or a compound. In all 26 whole reactions that were checked against tabulated enthalpies (of metal halides, carbonyls and RuO₄), all four methods put the way from the gaseous precursor to the film too far uphill, by a mean 1.6 to 1.9 eV a molecule (47% to 57% of the mean size). Their spread doesn't show this error, and how it's shared among the steps is unknown."], "members": [{"member": "Al₃Ti(110)", "note": "Ti(CH3)2(Cp)* has a moment in r²SCAN+rVV10 that differs from rev-vdW-DF2's by over 2 μB, so that energy may include the slab's own magnetism.", "rev-vdW-DF2": 0.05, "r²SCAN+rVV10": -0.02, "optB88-vdW": 0.14, "RPBE": 0.21}, {"member": "C49-TiSi₂(021)", "rev-vdW-DF2": -0.13, "r²SCAN+rVV10": -0.2, "optB88-vdW": 0.13, "RPBE": 0.44}, {"member": "C54-TiSi₂(111)", "note": "cyclo[CCHCHCHCH]* moves an atom of the slab by 1.14 Å, so it doesn't simply lie on the face as that was cut.", "rev-vdW-DF2": 0.24, "r²SCAN+rVV10": 0.44, "optB88-vdW": 0.35, "RPBE": 0.6}, {"member": "C54-TiSi₂(131)", "note": "Ti(cyclo[CCHCHCHCH])(CH3)2(Cp)* has a ring that lies on the slab, and holds its Ti by only one carbon, so it's well on the way to splitting.", "rev-vdW-DF2": -2.05, "r²SCAN+rVV10": -2.14, "optB88-vdW": -1.93, "RPBE": -1.85}, {"member": "TiN(100)", "rev-vdW-DF2": 0.12, "r²SCAN+rVV10": 0.09, "optB88-vdW": 0.14, "RPBE": -0.13}, {"member": "TiSi(210)", "note": "Ti(cyclo[CCHCHCHCH])(CH3)2(Cp)* has a ring that lies on the slab, and holds its Ti by only one carbon, so it's well on the way to splitting.", "rev-vdW-DF2": -0.74, "r²SCAN+rVV10": -0.68, "optB88-vdW": -0.66, "RPBE": -0.52}, {"member": "Ti₅Si₃(0001)", "note": "Ti(cyclo[CCHCHCHCH])(CH3)2(Cp)* has no spin in r²SCAN+rVV10, which would make the slab a stronger magnet. Its energy includes rev-vdW-DF2's change with spin less the clean slab's, of -0.02 eV. Ti(cyclo[CCHCHCHCH])(CH3)2(Cp)* had the program's warning on its electronic state: unconfirmed state. Ti(cyclo[CCHCHCHCH])(CH3)2(Cp)* has a ring that lies on the slab, and holds its Ti by only one carbon, so it's well on the way to splitting. Ti(CH3)2(Cp)* has no spin in r²SCAN+rVV10, which would make the slab a stronger magnet. Its energy includes rev-vdW-DF2's change with spin less the clean slab's, of -0.02 eV. Ti(CH3)2(Cp)* had the program's warning on its electronic state: unconfirmed state. cyclo[CCHCHCHCH]* has no spin in r²SCAN+rVV10, which would make the slab a stronger magnet. Its energy includes rev-vdW-DF2's change with spin less the clean slab's, of -0.02 eV. cyclo[CCHCHCHCH]* had the program's warning on its electronic state: unconfirmed state.", "rev-vdW-DF2": -1.84, "r²SCAN+rVV10": -1.9, "optB88-vdW": -1.62, "RPBE": -1.33}]}, {"quantity": "the barrier, as the rise from the reactants to the highest of them, the top and the products, in eV"}]}